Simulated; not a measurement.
{"formula": "YMnGaO5", "space_group": "Pbam", "property": "magnetic ground state among collinear orders", "method": {"name": "r²SCAN+U (U = 1.7 eV on Mn)", "program": "dft", "known_error": "On oxides and halides with a U in our tests, it told rightly whether a magnet has a net moment or is an antiferromagnet in 158 of 184, missed measured ordered moments by 0.3 μB on average, and gave an order to 10 of 11 that really have none. Its competing phases and elements may have used one too. Put on one zero, their energies agreed within 0.13 meV per atom in nine of ten, but about one magnetic run in fifty ended in another state."}, "notes": ["The moments are spins alone, and a site's is that within a sphere whose radius is about 0.4 of its atom's shortest bond.", "In our tests on oxides, the gap in r²SCAN with a U missed measured ones by 0.5 eV on average, and was about as often too wide as too narrow."], "caution": "Some of these results are doubtful; see the notes after them.", "structure": {"cell": {"a": 7.269, "b": 8.466, "c": 5.672}, "sites": [["Y", "4g", 0.1339, 0.3311, 0], ["Mn", "4e", 0, 0, 0.2516], ["Ga", "4h", 0.1081, 0.646, 0.5], ["O", "4f", 0, 0.5, 0.2719], ["O", "4g", 0.1604, 0.057, 0], ["O", "4h", 0.1508, 0.0697, 0.5], ["O", "8i", 0.106, 0.7948, 0.2438]], "relaxed_in": "r²SCAN+U (U = 1.7 eV on Mn)", "starting_structure": "a calculated one from the Materials Project"}, "values": {"magnetic_order": "ferromagnetic", "kind_of_order_is_decided_in_this_method": false, "net_moment_μB_per_formula_unit": 3.0, "magnetisation_T": 0.4, "site_moments_μB": {"Mn": 2.6}, "list_of_orders": [{"order": "spins opposed in none of the Mn–Mn pairs at 2.82 Å, half at 5.58 Å and none at 7.27 Å", "energy_meV_per_magnetic_atom": 0.0}, {"order": "parallel spins", "energy_meV_per_magnetic_atom": 0}, {"order": "spins opposed in none of the Mn–Mn pairs at 2.82 Å, half at 5.58 Å and all at 7.27 Å", "energy_meV_per_magnetic_atom": 0.0}, {"order": "spins opposed in none of the Mn–Mn pairs at 2.82 Å, all at 5.58 Å and none at 7.27 Å", "energy_meV_per_magnetic_atom": 0.0}, {"order": "spins opposed in all of the Mn–Mn pairs at 2.82 Å, half at 5.58 Å and none at 7.27 Å", "energy_meV_per_magnetic_atom": 3.6}]}, "ground_state": {"method": "r²SCAN+U", "program": "dft", "energy_above_hull_meV_per_atom": 0}, "notes_on_the_results": {"notes": ["By their coarse meshes of k-points, the list's energies can be several meV off.", "The magnetic order is undecided, since the lowest states are too close to rank with confidence. One of them has opposed spins and no net moment, and the values are for another.", "This is the lowest state found from 18 collinear starts. The list's distances and energies, per Mn, are from rougher runs with fewer k-points, on the structure relaxed from parallel spins. With the full k-points, and relaxed only where that promised a gain, the best other state lies within 0.1 meV per Mn of it. The gap depends on the order: in r²SCAN+U and on the same k-points, another state, with opposed spins and no net moment, has a gap that is 0.26 eV wider. In the rougher runs, an opposed order at 0.0 meV per Mn has a gap in r²SCAN+U that is 0.35 eV wider than parallel spins'. The list leaves out further states, from +3.7 up."]}}